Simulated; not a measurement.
{"formula": "In2Te2Se", "space_group": "Cc", "property": "Seebeck coefficient against doping and temperature", "of": {"carriers": "holes"}, "method": {"name": "Boltzmann equation at a constant relaxation time, on HSE06's bands with spin–orbit coupling, as our own script fitted them to its levels and r²SCAN's", "program": "The DFT code and BoltzTraP2 26.3.1"}, "notes": ["BoltzTraP2 interpolated the bands from 192 k-points that symmetry leaves distinct, and misses further points near the edges by about 1 meV.", "Each mass is that of one parabolic band with as many holes and the same conductivity or Seebeck coefficient.", "The values without an axis are for grains of all orientations side by side. In so low a symmetry the axes are the conductivity's principal ones, which are found anew at each doping and temperature.", "While one sign of carrier conducts, the coefficient depends on how the relaxation time changes with energy, and not on its length. The second set of values has scattering in proportion to the density of states, which in doped crystals missed measurements by more, nearly always falling short, and sometimes had the wrong sign.", "Doping only moves the Fermi level in the static crystal's bands, which is crude at 10²¹ per cm³. Phonon drag and polarons are left out, and whether the crystal can be so doped or so heated isn't calculated.", "The remaining notes are on the crystal's structure and ground state.", "The gap in r²SCAN+rVV10 is typically 20 to 30% too narrow, by our tests.", "With spin–orbit coupling a gap in r²SCAN+rVV10 is usually too narrow, so it needn't be nearer the real one than the gap without."], "caution": "Some of these results are doubtful; see the notes after them.", "structure": {"cell": {"a": 7.445, "b": 12.829, "c": 7.536, "beta": 109.44}, "sites": [["In", "4a", 0, 0.0895, 0], ["In", "4a", 0.046, 0.2575, 0.5094], ["Te", "4a", 0.1494, 0.2773, 0.9034], ["Te", "4a", 0.1939, 0.076, 0.3937], ["Se", "4a", 0.1397, 0.4185, 0.3629]], "relaxed_in": "r²SCAN+rVV10", "starting_structure": "a calculated one, made by putting other elements into a structure from the Materials Project or the Crystallography Open Database and relaxing it with the learned potential PET-OMat"}, "values": {"net_doping_per_cm3": [1e+18, 1e+19, 1e+20, 1e+21], "seebeck_coefficient_microvolt_per_K": {"300 K": [418, 233, 109, 35], "600 K": [557, 363, 193, 68], "900 K": [633, 436, 250, 97]}, "seebeck_coefficient_with_scattering_by_density_of_states_microvolt_per_K": {"300 K": [329, 146, 39, 3], "600 K": [450, 257, 100, 12], "900 K": [526, 331, 153, 28]}, "seebeck_coefficient_by_axis_microvolt_per_K": {"best conducting": {"300 K": [408, 222, 93, 32], "600 K": [536, 342, 174, 60], "900 K": [612, 416, 231, 86]}, "second": {"300 K": [420, 238, 120, 38], "600 K": [570, 376, 205, 75], "900 K": [647, 450, 262, 104]}, "third": {"300 K": [457, 272, 137, 37], "600 K": [596, 400, 219, 73], "900 K": [660, 462, 270, 103]}}, "conductivity_over_relaxation_time_1e18_per_ohm_m_s": {"300 K": [0.056, 0.52, 4.0, 30], "600 K": [0.042, 0.41, 3.7, 28], "900 K": [0.035, 0.35, 3.3, 25]}, "conductivity_over_relaxation_time_by_axis_1e18_per_ohm_m_s": {"best conducting": {"300 K": [0.097, 0.9, 6.1, 36], "600 K": [0.065, 0.63, 5.3, 33], "900 K": [0.049, 0.49, 4.4, 29]}, "second": {"300 K": [0.049, 0.46, 3.8, 34], "600 K": [0.04, 0.4, 3.7, 32], "900 K": [0.036, 0.36, 3.5, 29]}, "third": {"300 K": [0.02, 0.2, 2.1, 21], "600 K": [0.021, 0.21, 2.2, 20], "900 K": [0.021, 0.21, 2.1, 18]}}, "undoped_seebeck_coefficient_microvolt_per_K": {"900 K": -502}, "undoped_seebeck_coefficient_with_scattering_by_density_of_states_microvolt_per_K": {"900 K": -816}, "undoped_seebeck_coefficient_by_axis_microvolt_per_K": {"best conducting": {"900 K": -360}, "second": {"900 K": -664}, "third": {"900 K": -489}}, "undoped_conductivity_over_relaxation_time_1e18_per_ohm_m_s": {"900 K": 0.00036}, "undoped_conductivity_over_relaxation_time_by_axis_1e18_per_ohm_m_s": {"best conducting": {"900 K": 0.00039}, "second": {"900 K": 0.00037}, "third": {"900 K": 0.00032}}, "undoped_carriers_of_each_sign_per_cm3": {"900 K": 2300000000000000.0}, "fermi_level_below_the_valence_band_top_eV": {"300 K": [-0.06, 0.01, 0.11, 0.33], "600 K": [-0.19, -0.07, 0.07, 0.31], "900 K": [-0.36, -0.18, 0.02, 0.29]}, "conductivity_mass_in_electron_masses": {"300 K": [0.51, 0.54, 0.7, 0.93], "600 K": [0.67, 0.68, 0.76, 1.0], "900 K": [0.8, 0.81, 0.85, 1.1]}, "seebeck_mass_in_electron_masses": {"300 K": [0.55, 0.59, 0.86, 1.2], "600 K": [0.82, 0.84, 0.98, 1.2], "900 K": [0.99, 0.99, 1.1, 1.2]}, "highest_power_factor_over_relaxation_time_1e10_W_per_m_K2_s": {"300 K": 5.8, "600 K": 17, "900 K": 28}, "doping_at_that_power_factor_per_cm3": {"300 K": 3e+20, "600 K": 4e+20, "900 K": 4e+20}, "seebeck_coefficient_at_that_power_factor_microvolt_per_K": {"300 K": 74, "600 K": 120, "900 K": 148}, "with_a_coefficient_of_at_least_100_microvolt_per_K": {"highest_power_factor_over_relaxation_time_1e10_W_per_m_K2_s": {"300 K": 5.1}, "doping_at_that_power_factor_per_cm3": {"300 K": 1e+20}, "seebeck_coefficient_at_that_power_factor_microvolt_per_K": {"300 K": 100}}, "gap_of_these_bands_eV": 1.49}, "ground_state": {"method": "r²SCAN+rVV10", "program": "dft", "energy_above_hull_meV_per_atom": 11, "magnetic_order": "none"}, "notes_on_the_results": {"notes": ["The bands are r²SCAN's, corrected by a fit to HSE06's own levels at 38 k-points. Near the edges the fit misses a point that is left out of it by about 4 meV, on average.", "The bands have a gap of 1.49 eV, against a gap of 1.17 eV in r²SCAN with spin–orbit coupling.", "Within 0.3 eV of their top, the valence bands have maxima at Γ (one valley) and at Γ (one valley, 0.12 eV lower).", "The undoped values hang on the gap, and the coefficient above all on the assumption that electrons and holes have the same relaxation time. At 900 K they hold only for a perfect crystal, since a real one's defects can outnumber so few carriers. At 900 K the coefficient can be tens of μV/K off, since the sums count no state over 18 kT from the Fermi level. At 300 and 600 K the gap is too wide for the sums to give them.", "The highest power factor is sought among the dopings of 10¹⁷ to 10²¹ per cm³ that give the coefficient the carriers' own sign, and leave the Fermi level within 0.5 eV of the gap. At 300 K its coefficient is under 100 μV/K in size, so the carriers' own conduction of heat would leave a poor thermoelectric."], "on_the_method": {"known_error": "In our only tests with gaps over 1 eV in r²SCAN, on three oxides and TiCoSb, whose gaps reach 2.2 eV, it fell short of all 14 measured coefficients, typically by a third."}}, "run_times": {"this_property": ["r²SCAN single point, 2 runs (10 atoms): 18 s (3×3×3 k-mesh) and 29 s (5×5×5 k-mesh) on 4 vCPUs.", "r²SCAN single point with band energies, 2 runs (10 atoms, 3×3×3 k-mesh): 8 s (bands at 5 k-points) and 52 s (bands at 76 k-points) on 4 vCPUs.", "r²SCAN+SOC single point with band energies, 7 runs (10 atoms, 3×3×3 k-mesh): from 19 s (bands at 5 k-points) to 75 s (bands at 94 k-points) on 16 vCPUs, summing to 4.7 min.", "Gaussian-process model of a hybrid's correction to the bands, 3 runs: 2 s each on 4 vCPUs (AMD EPYC), summing to 6 s.", "HSE06+SOC single point with band energies, 3 runs (10 atoms, 18 k-points, light settings): from 2.8 min (bands at 9 k-points) to 3.7 min (bands at 12 k-points) on 32 vCPUs (AMD EPYC), summing to 9.5 min.", "BoltzTraP2, band interpolation and Boltzmann transport (10 atoms, 18 bands, 192 irreducible k-points): 19 s on 4 vCPUs (AMD EPYC).", "BoltzTraP2, band interpolation and search for valleys (10 atoms, 18 bands, 192 irreducible k-points): 15 s on 4 vCPUs (AMD EPYC).", "Together these used 6.5 vCPU-hours."]}}